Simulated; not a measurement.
{"formula": "Ce2HoYN4", "space_group": "P2/m", "property": "band gap", "method": {"name": "HSE06, without phonons or spin–orbit coupling", "program": "our DFT code", "known_error": "In our tests HSE06 left no gap in two magnets that are measured to have one of about 1 eV or more."}, "notes": ["The calculation keeps the crystal's symmetry, so it could miss a gap that needs orbitals or charges to order, or atoms to pair.", "The remaining notes are on the crystal's structure and ground state.", "Ho is calculated as trivalent, with its 4f electrons held in the core, so their moment and levels are left out. Its PAW file is pslibrary's, regenerated with an added f projector that was set by agreement with VASP.", "r²SCAN leaves the 4f electron of trivalent Ce at the Fermi level, which can make an insulator a metal. A partly filled 4f shell has several states in r²SCAN, and a calculation can end in one that is up to 0.1 eV per atom above the lowest.", "r²SCAN can give a metal moments that are too large, or that the real one lacks, and can choose the wrong order."], "caution": "The crystal's structure or ground state is in some doubt; see the notes after the results.", "values": {"band_gap_eV": 0.0, "sizes_of_the_largest_moments_within_atomic_spheres_μB": {"Ce": 0.85}}, "structure": {"cell": {"a": 6.085, "b": 3.513, "c": 6.111, "beta": 109.37}, "sites": [["Ce", "1a", 0, 0, 0], ["Ce", "1e", 0.5, 0.5, 0], ["Ho", "1f", 0, 0.5, 0.5], ["Y", "1g", 0.5, 0, 0.5], ["N", "2m", 0.2463, 0, 0.743], ["N", "2n", 0.2506, 0.5, 0.2561]], "relaxed_in": "r²SCAN", "starting_structure": "a calculated one from the Alexandria database"}, "ground_state": {"method": "r²SCAN", "program": "our DFT code", "energy_above_hull_meV_per_atom": 19, "band_gap_eV": 0.0, "magnetic_order_without_the_4f_moments_of_Ho": "antiferromagnetic", "kind_of_order_is_decided_in_this_method": false}, "notes_on_the_results": {"notes": ["The remaining notes are on the crystal's structure and ground state.", "The magnetic order is undecided, since the lowest states are too close to rank with confidence."]}, "run_times": {"this_property": ["Our DFT code, HSE06 single point with band energies (16 atoms, 70 k-points, bands at 9 k-points, spin-polarised): 15 min on 16 vCPUs (AMD EPYC).", "Our DFT code, PBEsol+U single point, 2 runs (16 atoms, 8 k-points, spin-polarised): 8 to 26 s each on 4 vCPUs (AMD EPYC).", "Our DFT code, PBEsol+U search for the lowest filling of the orbitals (16 atoms, 8 k-points, spin-polarised, light settings): 46 s on 4 vCPUs (AMD EPYC).", "Our DFT code, HSE06 single point with band energies, with its SCF unconverged, 2 runs (16 atoms, 70 k-points, bands at 9 k-points, spin-polarised): 5.2 to 7.0 min each on 16 vCPUs (Intel Xeon).", "Together these used 7.4 vCPU-hours."]}}